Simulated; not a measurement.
{"material": "amorphous Hf₅₁La₄₀Y₉ oxide", "family": "amorphous high-κ oxides", "design": {"base": "Hf", "second": "La", "second_percent": 40, "third": "Y", "third_percent": 9, "fourth": null, "fourth_percent": 0, "nitrogen": 0}, "nominal_atomic_percent": {"Hf": 18.51, "La": 14.52, "O": 63.7, "Y": 3.27}, "method": "One cell of this glass, which learned potentials quenched from the melt and DFT then relaxed. One cell's values scatter about the glass's. Springs kept the hot anions from pairing. So fast a quench leaves more disorder than a real glass has, and the composition may really crystallise or unmix. VASP then calculated the cells in r²SCAN+rVV10 at one k-point, without spin. A cell counts as relaxed if no force is over 0.15 eV/Å. A learned potential proposes how the ions follow a strain or a field, and directions in which it slides are pinned. That can leave one cell's modulus a fifth too high. The moduli are Voigt's averages, an upper bound. Neighbours are counted within 1.32 times the cation's usual distance to its three nearest anions, and their means are over the cations. The mean bond length averages each kind of bond's median. The formation energy is from the elements' crystals and molecules, whose runs had their own cutoff and k-meshes, with no correction. The electrons' responses are plain r²SCAN's. The spectrum is of independent electrons on a finer mesh, with the empty bands raised by HSE06's shift. Tauc's line is fitted where α is 30,000 to 200,000 per cm, and no gap is given where it ends well below the cells' lowest transitions. The index is at 633 nm, from ε∞ in a finite field, with that spectrum's dispersion.", "check_against_measurements": {"summary": "Against measurements on dense films and bulk glasses of oxides and oxynitrides, this method's mean error, and its root-mean-square error in a change, were: density 1% low and 5% (45 cases); Young's modulus 18% low and 21% (29 cases); index 1% high and 3% (34 cases); dielectric constant κ 3% low and 37% (76 cases); Tauc gap 13% low and 23% (31 cases, and 1 with no value). Over amorphous materials of all sorts, they were 1% high and 2% for 50 bond lengths, and 1% high and 13% for 53 coordination numbers. No formation energy or thermal conductivity was compared.", "properties": {"density": {"bar": "met", "least_change_taken_as_resolved": "12%"}, "Young's modulus": {"bar": "missed, with an error in a change of 21% (23% among films), against a bar of 11% and 64% for predicting no change", "least_change_taken_as_resolved": "26%"}, "refractive index": {"bar": "missed, with an error in a change of 4.1% among films, against a bar of 3.5% and 19% for predicting no change", "least_change_taken_as_resolved": "7%"}, "dielectric constant κ": {"bar": "missed, with an error in a change of 37% (45% among films), against a bar of 15% and 90% for predicting no change", "least_change_taken_as_resolved": "57%"}, "Tauc gap": {"bar": "missed, with an error in a change of 23%, against a bar of 9% and 39% for predicting no change", "least_change_taken_as_resolved": "26%"}, "mean bond length": {"bar": "missed, with an error in a change of 2.7% among films, against a bar of 2% and 22% for predicting no change", "least_change_taken_as_resolved": "4%"}, "mean coordination number": {"bar": "missed, with an error in a change of 13% (15% among films), against a bar of 10% and 69% for predicting no change", "least_change_taken_as_resolved": "17%"}}}, "known_limit": "In the comparison with measurements, five of nine films with much La or Zr had a calculated κ of 1.6 to 1.8 times the measured one, though two of LaLuO₃ had a third too little. So a rise in κ that comes from adding either may not be real.", "atoms_in_the_cell": {"Hf": 19, "La": 15, "O": 65, "Y": 3}, "density_g_per_cm3": 7.578, "youngs_modulus_gpa": 104.734, "mean_coordination": 6.541, "mean_bond_length_angstrom": 2.294, "formation_energy_ev_per_atom": -3.781, "bulk_modulus_gpa": 102.115, "shear_modulus_gpa": 39.401, "failures": [], "structure_from_the_learned_potential": {"cubic_cell_side_angstrom": 11.448, "positions_angstrom": {"Hf": [[4.245, 7.091, 8.13], [5.042, 9.312, 4.956], [9.828, 7.14, 1.083], [5.698, 4.493, 9.198], [8.017, 1.491, 2.466], [11.268, 2.28, 0.656], [9.776, 4.335, 2.95], [7.78, 1.58, 7.638], [10.921, 8.146, 4.283], [1.269, 5.647, 1.78], [1.558, 2.899, 3.659], [2.685, 9.086, 2.419], [7.455, 7.847, 10.243], [9.949, 1.633, 5.172], [7.969, 10.362, 4.559], [3.395, 1.756, 10.176], [2.619, 0.64, 1.583], [10.686, 8.116, 9.592], [1.144, 7.823, 7.103]], "La": [[10.784, 10.508, 1.794], [7.114, 4.232, 5.61], [3.994, 5.916, 4.872], [9.125, 4.618, 9.557], [0.081, 2.062, 8.366], [4.813, 1.577, 4.56], [7.521, 7.47, 6.672], [5.344, 10.246, 8.348], [4.754, 3.778, 1.586], [1.576, 5.043, 9.777], [8.73, 11.036, 10.365], [5.914, 10.562, 1.31], [4.214, 6.963, 0.21], [10.565, 5.169, 6.256], [1.918, 10.928, 5.479]], "O": [[4.817, 3.151, 10.424], [3.382, 0.05, 9.156], [7.315, 3.271, 8.778], [1.795, 10.316, 0.913], [10.927, 3.236, 10.44], [3.512, 8.278, 4.111], [3.264, 2.314, 2.613], [2.248, 7.37, 1.542], [9.435, 2.691, 1.56], [5.32, 5.996, 2.052], [4.859, 7.994, 6.402], [11.288, 4.414, 8.244], [9.546, 0.766, 8.564], [6.387, 6.441, 4.835], [10.639, 7.437, 7.653], [9.475, 0.205, 3.672], [3.973, 5.684, 9.584], [8.71, 5.505, 1.735], [11.161, 3.254, 4.602], [6.235, 7.862, 8.591], [8.992, 5.436, 4.478], [0.003, 6.105, 0.184], [11.39, 9.959, 8.986], [9.272, 6.792, 10.364], [0.246, 9.328, 5.937], [6.724, 0.28, 3.697], [0.24, 3.838, 2.053], [5.094, 3.906, 4.348], [6.735, 5.768, 10.272], [7.712, 7.799, 0.813], [11.35, 0.641, 6.284], [8.573, 2.835, 3.992], [9.348, 2.78, 6.727], [2.264, 4.813, 3.489], [3.904, 8.471, 9.636], [0.552, 6.824, 5.352], [6.303, 2.229, 1.969], [3.464, 10.95, 3.12], [6.579, 9.095, 3.532], [10.671, 0.526, 0.022], [6.872, 0.338, 8.877], [8.167, 11.368, 1.2], [4.371, 8.94, 1.318], [4.278, 10.918, 5.821], [9.232, 8.869, 5.34], [1.83, 1.816, 0.025], [2.685, 4.931, 0.495], [6.763, 9.79, 6.11], [2.369, 1.829, 5.121], [2.41, 9.355, 7.455], [8.51, 5.502, 7.411], [2.623, 6.405, 7.112], [8.793, 8.994, 8.97], [2.218, 2.86, 8.98], [11.025, 6.389, 2.811], [6.373, 2.076, 6.307], [10.406, 8.898, 0.052], [0.773, 1.243, 2.498], [1.204, 7.568, 9.317], [4.214, 0.67, 0.38], [9.616, 8.513, 2.685], [8.607, 0.237, 6.099], [6.615, 9.674, 10.636], [5.409, 5.376, 7.386], [0.812, 9.374, 3.396]], "Y": [[7.129, 6.913, 2.808], [2.108, 9.736, 9.655], [10.096, 10.263, 7.174]]}}, "structure_relaxed_by_dft": {"cubic_cell_side_angstrom": 11.412, "positions_angstrom": {"Hf": [[4.238, 7.04, 8.108], [5.029, 9.278, 4.934], [9.8, 7.104, 1.068], [5.686, 4.464, 9.185], [7.998, 1.495, 2.441], [11.253, 2.268, 0.647], [9.764, 4.314, 2.937], [7.748, 1.58, 7.625], [10.88, 8.102, 4.257], [1.29, 5.627, 1.772], [1.55, 2.888, 3.645], [2.676, 9.051, 2.402], [7.426, 7.814, 10.225], [9.893, 1.646, 5.155], [7.939, 10.345, 4.535], [3.399, 1.741, 10.152], [2.608, 0.628, 1.587], [10.644, 8.088, 9.548], [1.139, 7.798, 7.069]], "La": [[10.729, 10.48, 1.786], [7.081, 4.236, 5.614], [3.973, 5.906, 4.858], [9.108, 4.586, 9.54], [0.095, 2.05, 8.333], [4.772, 1.569, 4.603], [7.521, 7.486, 6.671], [5.295, 10.198, 8.305], [4.758, 3.758, 1.616], [1.581, 5.018, 9.754], [8.694, 10.999, 10.327], [5.905, 10.554, 1.307], [4.254, 6.933, 0.223], [10.506, 5.159, 6.237], [1.903, 10.877, 5.46]], "O": [[4.823, 3.119, 10.398], [3.356, 0.04, 9.123], [7.304, 3.259, 8.773], [1.795, 10.274, 0.895], [10.912, 3.24, 10.404], [3.478, 8.247, 4.116], [3.255, 2.293, 2.628], [2.244, 7.351, 1.512], [9.43, 2.681, 1.558], [5.339, 5.977, 2.07], [4.83, 8.012, 6.423], [11.273, 4.401, 8.203], [9.506, 0.784, 8.531], [6.339, 6.48, 4.846], [10.575, 7.435, 7.596], [9.455, 0.211, 3.668], [3.962, 5.648, 9.57], [8.699, 5.463, 1.707], [11.099, 3.267, 4.564], [6.204, 7.8, 8.588], [8.937, 5.481, 4.432], [0.022, 6.07, 0.164], [11.344, 9.941, 8.955], [9.242, 6.76, 10.325], [0.228, 9.286, 5.892], [6.694, 0.321, 3.679], [0.262, 3.819, 2.038], [5.113, 3.888, 4.297], [6.684, 5.747, 10.285], [7.696, 7.757, 0.821], [11.298, 0.645, 6.258], [8.522, 2.841, 3.972], [9.29, 2.808, 6.696], [2.274, 4.798, 3.479], [3.873, 8.439, 9.592], [0.552, 6.781, 5.322], [6.328, 2.164, 1.765], [3.451, 10.912, 3.129], [6.562, 9.092, 3.507], [10.654, 0.523, 11.4], [6.827, 0.341, 8.847], [8.205, 11.292, 1.227], [4.378, 8.91, 1.334], [4.261, 10.874, 5.824], [9.185, 8.854, 5.317], [1.838, 1.834, 0.041], [2.707, 4.893, 0.513], [6.737, 9.775, 6.089], [2.338, 1.849, 5.137], [2.368, 9.352, 7.424], [8.47, 5.502, 7.413], [2.617, 6.376, 7.074], [8.748, 8.96, 8.937], [2.218, 2.836, 8.95], [10.999, 6.362, 2.788], [6.329, 2.085, 6.306], [10.366, 8.866, 0.044], [0.767, 1.227, 2.495], [1.186, 7.535, 9.256], [4.192, 0.646, 0.377], [9.56, 8.462, 2.68], [8.557, 0.257, 6.078], [6.581, 9.634, 10.616], [5.382, 5.33, 7.358], [0.804, 9.328, 3.369]], "Y": [[7.163, 6.888, 2.838], [2.087, 9.707, 9.662], [10.06, 10.238, 7.145]]}}, "run_times": ["melt and quench on the learned potential PET-MAD-S 1.6 (with VASP's single points, to correct its pressure), 6 runs (99 to 102 atoms): 8,210 to 12,075 s each on 4 vCPUs (AMD EPYC).", "r²SCAN+rVV10 relaxation in VASP, 6 runs (99 to 102 atoms): 423 to 8,536 s each on 16 vCPUs (AMD EPYC, Intel Xeon).", "r²SCAN response to a field in VASP, 4 runs (99 to 102 atoms): 2,946 to 6,048 s each on 16 vCPUs (AMD EPYC, Intel Xeon).", "r²SCAN+rVV10 force constants in VASP, 4 runs (99 to 102 atoms): 989 to 5,699 s each on 16 vCPUs (AMD EPYC, Intel Xeon).", "r²SCAN+rVV10 elastic constants in VASP, 6 runs (99 to 102 atoms): 2,252 to 5,189 s each on 16 vCPUs (AMD EPYC, Intel Xeon).", "HSE06 levels in VASP, 4 runs (99 to 102 atoms): 387 to 619 s each on 16 vCPUs (AMD EPYC, Intel Xeon).", "r²SCAN optical spectrum in VASP, 4 runs (99 to 102 atoms): 773 to 1,973 s each on 16 vCPUs (AMD EPYC, Intel Xeon)."]}